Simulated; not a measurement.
{"formula": "Y2NiPdO6", "space_group": "P2_1/c", "property": "infrared spectrum", "method": {"name": "r²SCAN+U (U = 2.4 eV on Ni), from the harmonic vibrations at Γ and the Born charges, with those charges from Berry phases, and with the electronic permittivity in HSE06", "program": "dft", "known_error": "In our tests of r²SCAN on 200 measured infrared and Raman lines of 41 crystals, half of the frequencies were within 1.6% and nine in ten within 7%, soft ones worst, but no intensity was compared with a measurement; none of those tests was on a magnet."}, "notes": ["In our tests HSE06's electronic permittivity was 5% below the measured one in MnO, and 7 to 25% below PBEsol+U's in four oxides.", "By symmetry, the optical modes are 12Ag + 12Bg, seen in Raman spectra alone; and 17Au + 16Bu, seen in infrared spectra alone.", "Only a few kinds of bond are examined in naming a mode's motion, so it may also stretch others.", "The lines are at their harmonic, transverse frequencies. Stability away from Γ wasn't calculated. Intensities are areas, averaged over directions and for a mole of the formula as it's written. A relative one has the largest as 100, and is null where symmetry forbids the line. Brackets give the direction of the field that is absorbed. Only the main shares of the kinetic energy are given.", "The remaining notes are on the crystal's structure and ground state.", "In our tests on oxides of divalent Mn or Ni, the gap in r²SCAN with a U was mostly too narrow, by up to 1.8 eV.", "r²SCAN+U can choose the wrong magnetic order, or give one to a crystal that really has none."], "caution": "Some of these results are doubtful; see the notes after them.", "values": {"infrared_active_lines": 33, "strongest_line_cm-1": 551, "its_intensity_km_per_mol": 958, "total_intensity_km_per_mol": 7060, "highest_polar_longitudinal_frequency_cm-1": 668, "lines": [{"frequency_cm-1": 87, "symmetry": "Au (∥ b)", "relative_intensity": 0, "raman_active": false, "kinetic_energy": "Y 56%, O 23%, Pd 17%"}, {"frequency_cm-1": 132, "symmetry": "Bg", "relative_intensity": null, "raman_active": true, "kinetic_energy": "Y 92%"}, {"frequency_cm-1": 141, "symmetry": "Ag", "relative_intensity": null, "raman_active": true, "kinetic_energy": "Y 91%"}, {"frequency_cm-1": 142, "symmetry": "Au (∥ b)", "relative_intensity": 2, "raman_active": false, "kinetic_energy": "Y 66%, Ni 16%"}, {"frequency_cm-1": 150, "symmetry": "Bu (⊥ b)", "relative_intensity": 10, "raman_active": false, "kinetic_energy": "Pd 43%, Y 29%, O 27%"}, {"frequency_cm-1": 150, "symmetry": "Bg", "relative_intensity": null, "raman_active": true, "kinetic_energy": "Y 54%, O 46%"}, {"frequency_cm-1": 157, "symmetry": "Ag", "relative_intensity": null, "raman_active": true, "kinetic_energy": "Y 87%"}, {"frequency_cm-1": 166, "symmetry": "Bu (⊥ b)", "relative_intensity": 0, "raman_active": false, "kinetic_energy": "Ni 53%, Y 27%"}, {"frequency_cm-1": 167, "symmetry": "Au (∥ b)", "relative_intensity": 0, "raman_active": false, "kinetic_energy": "Y 34%, Ni 28%, Pd 25%"}, {"frequency_cm-1": 177, "symmetry": "Ag", "relative_intensity": null, "raman_active": true, "kinetic_energy": "Y 81%, O 19%"}, {"frequency_cm-1": 180, "symmetry": "Bu (⊥ b)", "relative_intensity": 36, "raman_active": false, "kinetic_energy": "Y 54%, Pd 21%"}, {"frequency_cm-1": 185, "symmetry": "Bu (⊥ b)", "relative_intensity": 43, "raman_active": false, "kinetic_energy": "Y 56%, Pd 18%, O 15%"}, {"frequency_cm-1": 188, "symmetry": "Au (∥ b)", "relative_intensity": 1, "raman_active": false, "kinetic_energy": "Pd 42%, Ni 42%"}, {"frequency_cm-1": 208, "symmetry": "Au (∥ b)", "relative_intensity": 16, "raman_active": false, "kinetic_energy": "Y 43%, Pd 28%, Ni 21%"}, {"frequency_cm-1": 221, "symmetry": "Bg", "relative_intensity": null, "raman_active": true, "kinetic_energy": "Y 94%"}, {"frequency_cm-1": 236, "symmetry": "Au (∥ b)", "relative_intensity": 6, "raman_active": false, "kinetic_energy": "Ni 45%, Pd 34%, O 21%"}, {"frequency_cm-1": 249, "symmetry": "Bu (⊥ b)", "relative_intensity": 21, "raman_active": false, "kinetic_energy": "Ni 68%, Pd 20%"}, {"frequency_cm-1": 251, "symmetry": "Au (∥ b)", "relative_intensity": 0, "raman_active": false, "kinetic_energy": "O 56%, Ni 29%"}, {"frequency_cm-1": 253, "symmetry": "Bu (⊥ b)", "relative_intensity": 19, "raman_active": false, "kinetic_energy": "Ni 61%, Pd 26%"}, {"frequency_cm-1": 264, "symmetry": "Au (∥ b)", "relative_intensity": 22, "raman_active": false, "kinetic_energy": "Ni 56%, Pd 20%, O 20%"}, {"frequency_cm-1": 265, "symmetry": "Bg", "relative_intensity": null, "raman_active": true, "kinetic_energy": "O 67%, Y 33%"}, {"frequency_cm-1": 274, "symmetry": "Ag", "relative_intensity": null, "raman_active": true, "kinetic_energy": "O 84%, Y 16%"}, {"frequency_cm-1": 280, "symmetry": "Bu (⊥ b)", "relative_intensity": 15, "raman_active": false, "kinetic_energy": "Ni 40%, O 38%, Y 19%"}, {"frequency_cm-1": 281, "symmetry": "Au (∥ b)", "relative_intensity": 4, "raman_active": false, "kinetic_energy": "Y 32%, Pd 24%, Ni 23%"}, {"frequency_cm-1": 282, "symmetry": "Ag", "relative_intensity": null, "raman_active": true, "kinetic_energy": "O 87%"}, {"frequency_cm-1": 301, "symmetry": "Bu (⊥ b)", "relative_intensity": 8, "raman_active": false, "kinetic_energy": "O 78%, Pd 20%"}, {"frequency_cm-1": 316, "symmetry": "Bg", "relative_intensity": null, "raman_active": true, "kinetic_energy": "O 95%"}, {"frequency_cm-1": 319, "symmetry": "Bu (⊥ b)", "relative_intensity": 2, "raman_active": false, "kinetic_energy": "O 38%, Pd 31%, Y 18%"}, {"frequency_cm-1": 322, "symmetry": "Au (∥ b)", "relative_intensity": 8, "raman_active": false, "kinetic_energy": "O 88%"}, {"frequency_cm-1": 330, "symmetry": "Ag", "relative_intensity": null, "raman_active": true, "kinetic_energy": "O 96%"}, {"frequency_cm-1": 348, "symmetry": "Bg", "relative_intensity": null, "raman_active": true, "kinetic_energy": "O 94%"}, {"frequency_cm-1": 398, "symmetry": "Au (∥ b)", "relative_intensity": 48, "raman_active": false, "kinetic_energy": "O 80%"}, {"frequency_cm-1": 411, "symmetry": "Ag", "relative_intensity": null, "raman_active": true, "kinetic_energy": "O 97%"}, {"frequency_cm-1": 413, "symmetry": "Bg", "relative_intensity": null, "raman_active": true, "kinetic_energy": "O 91%"}, {"frequency_cm-1": 414, "symmetry": "Bu (⊥ b)", "relative_intensity": 2, "raman_active": false, "kinetic_energy": "O 88%"}, {"frequency_cm-1": 436, "symmetry": "Au (∥ b)", "relative_intensity": 5, "raman_active": false, "kinetic_energy": "O 87%"}, {"frequency_cm-1": 443, "symmetry": "Ag", "relative_intensity": null, "raman_active": true, "kinetic_energy": "O 97%"}, {"frequency_cm-1": 459, "symmetry": "Bu (⊥ b)", "relative_intensity": 46, "raman_active": false, "kinetic_energy": "O 89%"}, {"frequency_cm-1": 463, "symmetry": "Ag", "relative_intensity": null, "raman_active": true, "kinetic_energy": "O 99%"}, {"frequency_cm-1": 466, "symmetry": "Bg", "relative_intensity": null, "raman_active": true, "kinetic_energy": "O 96%"}, {"frequency_cm-1": 480, "symmetry": "Au (∥ b)", "relative_intensity": 13, "raman_active": false, "kinetic_energy": "O 95%"}, {"frequency_cm-1": 483, "symmetry": "Bu (⊥ b)", "relative_intensity": 96, "raman_active": false, "kinetic_energy": "O 82%"}, {"frequency_cm-1": 499, "symmetry": "Au (∥ b)", "relative_intensity": 33, "raman_active": false, "kinetic_energy": "O 90%", "motion": "stretches Ni–O"}, {"frequency_cm-1": 510, "symmetry": "Bg", "relative_intensity": null, "raman_active": true, "kinetic_energy": "O 99%"}, {"frequency_cm-1": 524, "symmetry": "Bu (⊥ b)", "relative_intensity": 0, "raman_active": false, "kinetic_energy": "O 98%"}, {"frequency_cm-1": 544, "symmetry": "Ag", "relative_intensity": null, "raman_active": true, "kinetic_energy": "O 100%", "motion": "stretches Pd–O"}, {"frequency_cm-1": 545, "symmetry": "Bu (⊥ b)", "relative_intensity": 3, "raman_active": false, "kinetic_energy": "O 85%", "motion": "stretches Pd–O"}, {"frequency_cm-1": 551, "symmetry": "Au (∥ b)", "relative_intensity": 100, "raman_active": false, "kinetic_energy": "O 86%", "motion": "stretches Pd–O"}, {"frequency_cm-1": 553, "symmetry": "Bg", "relative_intensity": null, "raman_active": true, "kinetic_energy": "O 100%", "motion": "stretches Pd–O"}, {"frequency_cm-1": 560, "symmetry": "Ag", "relative_intensity": null, "raman_active": true, "kinetic_energy": "O 100%", "motion": "stretches Pd–O"}, {"frequency_cm-1": 567, "symmetry": "Bu (⊥ b)", "relative_intensity": 85, "raman_active": false, "kinetic_energy": "O 89%", "motion": "stretches Pd–O and Ni–O"}, {"frequency_cm-1": 570, "symmetry": "Au (∥ b)", "relative_intensity": 3, "raman_active": false, "kinetic_energy": "O 85%", "motion": "stretches Pd–O"}, {"frequency_cm-1": 580, "symmetry": "Bu (⊥ b)", "relative_intensity": 78, "raman_active": false, "kinetic_energy": "O 86%", "motion": "stretches Pd–O"}, {"frequency_cm-1": 583, "symmetry": "Bg", "relative_intensity": null, "raman_active": true, "kinetic_energy": "O 99%", "motion": "stretches Pd–O"}, {"frequency_cm-1": 595, "symmetry": "Ag", "relative_intensity": null, "raman_active": true, "kinetic_energy": "O 100%", "motion": "stretches Pd–O and Ni–O"}, {"frequency_cm-1": 597, "symmetry": "Bg", "relative_intensity": null, "raman_active": true, "kinetic_energy": "O 99%", "motion": "stretches Pd–O and Ni–O"}, {"frequency_cm-1": 599, "symmetry": "Au (∥ b)", "relative_intensity": 12, "raman_active": false, "kinetic_energy": "O 84%, Pd 16%", "motion": "stretches Pd–O"}]}, "structure": {"cell": {"a": 5.266, "b": 5.668, "c": 9.22, "beta": 124.71}, "sites": [["Y", "4e", 0.2261, 0.0774, 0.7492], ["Ni", "2a", 0, 0, 0], ["Pd", "2d", 0.5, 0, 0.5], ["O", "4e", 0.1304, 0.1909, 0.442], ["O", "4e", 0.2568, 0.6972, 0.4399], ["O", "4e", 0.371, 0.044, 0.2512]], "relaxed_in": "r²SCAN+U (U = 2.4 eV on Ni)", "starting_structure": "a calculated one from the Alexandria database"}, "ground_state": {"method": "r²SCAN+U", "program": "dft", "energy_above_hull_meV_per_atom": 4, "magnetic_order": "antiferromagnetic"}, "notes_on_the_results": {"notes": ["The second strongest line, at 483 cm⁻¹, is 96% as strong as the strongest, so a small error could make them change places.", "The Born charges, as means over directions and each element's atoms, are 3.94 for Y, 2.28 for Ni, 2.70 for Pd and −2.14 for O. A line's dipole needn't follow from the mean Born charges, since their principal values run from −3.30 to −1.28 for O."]}, "run_times": {"this_property": ["r²SCAN+U finite-difference Γ-point phonons with their ground state (40 atoms, 36 k-points, spin-polarised): 34 min on 16 vCPUs (AMD EPYC).", "r²SCAN+U single point with Berry-phase polarisation, 31 runs (40 atoms, 80 k-points, spin-polarised): 26 s to 3.5 min each on 16 vCPUs, summing to 56 min.", "HSE06 single point (40 atoms, 12 k-points, spin-polarised): 88 s on 16 vCPUs (AMD EPYC).", "HSE06 DFPT permittivity and Born charges with their ground state (40 atoms, 12 k-points, further k-points of its own for the field's response, spin-polarised): 11 min on 32 vCPUs (AMD EPYC).", "Together these used 30 vCPU-hours."]}}